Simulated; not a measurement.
{"material": "amorphous Y₀.₈Si₀.₂O₁.₃₇N₀.₁₅ on GaN", "family": "amorphous insulators on GaN and silicon carbide", "design": {"channel": "GaN", "host": "Y", "guest": "Si", "share": 0.2, "nitrogen": 0.1}, "what": "one periodic stack of amorphous Y₀.₈Si₀.₂O₁.₃₇N₀.₁₅ and GaN(0001), with two interfaces", "formula": "Ga120Y36H18N128O69Si9", "method": "Quenched from the melt with the learned potential PET-MAD, and partly relaxed in r²SCAN with the channel's inner planes held. The barriers use this stack's line-up, HSE06 edges for the channel, and dielectric-dependent PBE0 edges for the vibrating glass. The channel is two mirrored halves, whose backs are capped with hydrogen and face each other across a gap.", "check_against_measurements": {"summary": "Barriers for holes were compared with 18 photoemission values from three groups, mostly of simple oxides on GaN. A change of insulator within one group's values was 0.63 eV off, against 1.03 eV for predicting no change, but among the metal oxides alone it was hardly better than predicting no change. Barriers for electrons failed the same check (1.6 eV off, no better than no change), and oxynitrides, the interface's own dipole and the other properties are unchecked.", "properties": {"barrier for holes": {"bar": "missed, with an error in a change of 0.63 eV, where 0.5 was allowed and predicting no change gives 1.03", "least_change_taken_as_resolved": "0.65 eV"}}, "failed": {"barrier for electrons": "an error in a change of 1.63 eV, against a bar of 0.50 and 1.60 for predicting no change"}}, "known_limit": "Against 12 measured cases on GaN and SiC, ten of this method's conduction edges were within about 0.8 eV, as often high as low. MgO's was about 3 eV too low, and that of an oxide of Al and Ti 1.5 eV too high. So a change in the barrier for electrons between insulators was no better than predicting none.", "caveats": ["By our own rule, a cell is partly crystallised if its cations' strongest Bragg peak is over half a perfect crystal's. Glassy ones have 0.15 to 0.4 of it, and some lie between.", "The hybrid's gaps of these glasses can miss those of real films by about 2 eV either way. Silica's is 9.9 eV against a measured 8.9 (Afanas'ev and Stesmans, 2000), and MgO's barriers on GaN are 2.3 eV for holes and 0.1 for electrons, against a measured 1.2 and 2.8 (Supardan and colleagues, 2019)."], "quench_ps": 13.8, "partly_crystallised": false, "strongest_bragg_peak_of_the_cations": 0.388, "barriers_ev": {"electrons": 1.731, "holes": 0.357}, "r2scan_gap_at_one_k_point_ev": 1.363, "largest_force_left_ev_angstrom": 0.327, "structure_from_learned_potential": {"lattice_angstrom": [[9.567, 5.524, 0.0], [-9.567, 5.524, 0.0], [0.0, 0.0, 47.122]], "sites_fractional": [["Ga", 0.0108, 0.4966, 0.5963], ["Ga", 0.1667, 0.8339, 0.5955], ["Ga", 0.0076, 0.0045, 0.5927], ["Ga", 0.1736, 0.3317, 0.5958], ["Ga", 0.3378, 0.667, 0.5963], ["Ga", 0.3413, 0.1701, 0.5893], ["Ga", 0.5037, 0.5013, 0.5967], ["Ga", 0.6697, 0.8365, 0.5952], ["Ga", 0.4968, 0.9993, 0.5967], ["Ga", 0.667, 0.3322, 0.5987], ["Ga", 0.8388, 0.6717, 0.5961], ["Ga", 0.8332, 0.1658, 0.5948], ["N", 0.1706, 0.6675, 0.5823], ["N", 0.334, 0.9967, 0.5808], ["N", 0.1721, 0.1693, 0.5792], ["N", 0.3369, 0.5009, 0.5821], ["N", 0.5022, 0.8359, 0.5824], ["N", 0.5103, 0.3407, 0.5811], ["N", 0.6711, 0.6692, 0.5825], ["N", 0.8374, 0.001, 0.5816], ["N", 0.6648, 0.1662, 0.5828], ["N", 0.8392, 0.5008, 0.5847], ["N", 0.0017, 0.834, 0.5812], ["N", 0.0042, 0.3293, 0.5818], ["Ga", 0.1672, 0.6664, 0.5408], ["Ga", 0.3335, 0.9982, 0.5397], ["Ga", 0.1667, 0.1676, 0.5389], ["Ga", 0.3339, 0.5, 0.5407], ["Ga", 0.4999, 0.8337, 0.5407], ["Ga", 0.5033, 0.3363, 0.54], ["Ga", 0.6672, 0.6668, 0.5408], ["Ga", 0.8335, 0.0001, 0.5401], ["Ga", 0.6658, 0.1668, 0.541], ["Ga", 0.834, 0.4997, 0.5417], ["Ga", 0.0001, 0.8329, 0.54], ["Ga", 0.0008, 0.3329, 0.5405], ["N", 0.0, 0.5, 0.5267], ["N", 0.1667, 0.8333, 0.5267], ["N", 0.0, 0.0, 0.5267], ["N", 0.1667, 0.3333, 0.5267], ["N", 0.3333, 0.6667, 0.5267], ["N", 0.3333, 0.1667, 0.5267], ["N", 0.5, 0.5, 0.5267], ["N", 0.6667, 0.8333, 0.5267], ["N", 0.5, 0.0, 0.5267], ["N", 0.6667, 0.3333, 0.5267], ["N", 0.8333, 0.6667, 0.5267], ["N", 0.8333, 0.1667, 0.5267], ["Ga", 0.0, 0.5, 0.4852], ["Ga", 0.1667, 0.8333, 0.4852], ["Ga", 0.0, 0.0, 0.4852], ["Ga", 0.1667, 0.3333, 0.4852], ["Ga", 0.3333, 0.6667, 0.4852], ["Ga", 0.3333, 0.1667, 0.4852], ["Ga", 0.5, 0.5, 0.4852], ["Ga", 0.6667, 0.8333, 0.4852], ["Ga", 0.5, 0.0, 0.4852], ["Ga", 0.6667, 0.3333, 0.4852], ["Ga", 0.8333, 0.6667, 0.4852], ["Ga", 0.8333, 0.1667, 0.4852], ["N", 0.1667, 0.6667, 0.4716], ["N", 0.3333, 1.0, 0.4716], ["N", 0.1667, 0.1667, 0.4716], ["N", 0.3333, 0.5, 0.4716], ["N", 0.5, 0.8333, 0.4716], ["N", 0.5, 0.3333, 0.4716], ["N", 0.6667, 0.6667, 0.4716], ["N", 0.8333, 1.0, 0.4716], ["N", 0.6667, 0.1667, 0.4716], ["N", 0.8333, 0.5, 0.4716], ["N", 0.0, 0.8333, 0.4716], ["N", 1.0, 0.3333, 0.4716], ["Ga", 0.1667, 0.6667, 0.4301], ["Ga", 0.3333, 1.0, 0.4301], ["Ga", 0.1667, 0.1667, 0.4301], ["Ga", 0.3333, 0.5, 0.4301], ["Ga", 0.5, 0.8333, 0.4301], ["Ga", 0.5, 0.3333, 0.4301], ["Ga", 0.6667, 0.6667, 0.4301], ["Ga", 0.8333, 1.0, 0.4301], ["Ga", 0.6667, 0.1667, 0.4301], ["Ga", 0.8333, 0.5, 0.4301], ["Ga", 0.0, 0.8333, 0.4301], ["Ga", 1.0, 0.3333, 0.4301], ["N", 0.0, 0.5, 0.4165], ["N", 0.1667, 0.8333, 0.4165], ["N", 0.0, 0.0, 0.4165], ["N", 0.1667, 0.3333, 0.4165], ["N", 0.3333, 0.6667, 0.4165], ["N", 0.3333, 0.1667, 0.4165], ["N", 0.5, 0.5, 0.4165], ["N", 0.6667, 0.8333, 0.4165], ["N", 0.5, 0.0, 0.4165], ["N", 0.6667, 0.3333, 0.4165], ["N", 0.8333, 0.6667, 0.4165], ["N", 0.8333, 0.1667, 0.4165], ["Ga", 0.0, 0.5, 0.375], ["Ga", 0.1667, 0.8333, 0.375], ["Ga", 0.0, 0.0, 0.375], ["Ga", 0.1667, 0.3333, 0.375], ["Ga", 0.3333, 0.6667, 0.375], ["Ga", 0.3333, 0.1667, 0.375], ["Ga", 0.5, 0.5, 0.375], ["Ga", 0.6667, 0.8333, 0.375], ["Ga", 0.5, 0.0, 0.375], ["Ga", 0.6667, 0.3333, 0.375], ["Ga", 0.8333, 0.6667, 0.375], ["Ga", 0.8333, 0.1667, 0.375], ["N", 0.1667, 0.6667, 0.3614], ["N", 0.3333, 1.0, 0.3614], ["N", 0.1667, 0.1667, 0.3614], ["N", 0.3333, 0.5, 0.3614], ["N", 0.5, 0.8333, 0.3614], ["N", 0.5, 0.3333, 0.3614], ["N", 0.6667, 0.6667, 0.3614], ["N", 0.8333, 1.0, 0.3614], ["N", 0.6667, 0.1667, 0.3614], ["N", 0.8333, 0.5, 0.3614], ["N", 0.0, 0.8333, 0.3614], ["N", 1.0, 0.3333, 0.3614], ["H", 0.3333, 1.0, 0.3397], ["H", 0.1667, 0.1667, 0.3397], ["H", 0.3333, 0.5, 0.3397], ["H", 0.5, 0.8333, 0.3397], ["H", 0.6667, 0.6667, 0.3397], ["H", 0.6667, 0.1667, 0.3397], ["H", 0.8333, 0.5, 0.3397], ["H", 0.0, 0.8333, 0.3397], ["H", 1.0, 0.3333, 0.3397], ["Ga", 0.9982, 0.4921, 0.9966], ["Ga", 0.1654, 0.8403, 0.0], ["Ga", 0.0028, 0.0059, 0.0031], ["Ga", 0.1637, 0.3299, 0.0018], ["Ga", 0.3355, 0.666, 0.9992], ["Ga", 0.3335, 0.1671, 0.001], ["Ga", 0.5014, 0.4968, 0.0078], ["Ga", 0.6615, 0.8273, 0.9987], ["Ga", 0.4981, 0.9983, 0.9999], ["Ga", 0.6708, 0.3373, 0.9975], ["Ga", 0.8436, 0.6723, 0.9966], ["Ga", 0.8289, 0.1622, 0.0026], ["N", 0.1637, 0.6648, 0.0106], ["N", 0.3329, 0.0, 0.0144], ["N", 0.1709, 0.1706, 0.0158], ["N", 0.3337, 0.4987, 0.0138], ["N", 0.4997, 0.8318, 0.0137], ["N", 0.5052, 0.3326, 0.0146], ["N", 0.6719, 0.6643, 0.0124], ["N", 0.8263, 0.9935, 0.0144], ["N", 0.664, 0.1683, 0.0132], ["N", 0.8387, 0.5037, 0.0112], ["N", 0.9984, 0.8345, 0.0142], ["N", 0.9978, 0.3326, 0.0145], ["Ga", 0.1655, 0.666, 0.0538], ["Ga", 0.3333, 0.9996, 0.0553], ["Ga", 0.1676, 0.1673, 0.0562], ["Ga", 0.3318, 0.5, 0.056], ["Ga", 0.5005, 0.8337, 0.0549], ["Ga", 0.501, 0.3312, 0.0561], ["Ga", 0.6703, 0.669, 0.0552], ["Ga", 0.8321, 0.999, 0.0555], ["Ga", 0.6657, 0.167, 0.0548], ["Ga", 0.8344, 0.5006, 0.0537], ["Ga", 0.9997, 0.8328, 0.0553], ["Ga", 0.9994, 0.334, 0.0555], ["N", 0.0, 0.5, 0.0687], ["N", 0.1667, 0.8333, 0.0687], ["N", 0.0, 0.0, 0.0687], ["N", 0.1667, 0.3333, 0.0687], ["N", 0.3333, 0.6667, 0.0687], ["N", 0.3333, 0.1667, 0.0687], ["N", 0.5, 0.5, 0.0687], ["N", 0.6667, 0.8333, 0.0687], ["N", 0.5, 0.0, 0.0687], ["N", 0.6667, 0.3333, 0.0687], ["N", 0.8333, 0.6667, 0.0687], ["N", 0.8333, 0.1667, 0.0687], ["Ga", 0.0, 0.5, 0.1102], ["Ga", 0.1667, 0.8333, 0.1102], ["Ga", 0.0, 0.0, 0.1102], ["Ga", 0.1667, 0.3333, 0.1102], ["Ga", 0.3333, 0.6667, 0.1102], ["Ga", 0.3333, 0.1667, 0.1102], ["Ga", 0.5, 0.5, 0.1102], ["Ga", 0.6667, 0.8333, 0.1102], ["Ga", 0.5, 0.0, 0.1102], ["Ga", 0.6667, 0.3333, 0.1102], ["Ga", 0.8333, 0.6667, 0.1102], ["Ga", 0.8333, 0.1667, 0.1102], ["N", 0.1667, 0.6667, 0.1238], ["N", 0.3333, 1.0, 0.1238], ["N", 0.1667, 0.1667, 0.1238], ["N", 0.3333, 0.5, 0.1238], ["N", 0.5, 0.8333, 0.1238], ["N", 0.5, 0.3333, 0.1238], ["N", 0.6667, 0.6667, 0.1238], ["N", 0.8333, 1.0, 0.1238], ["N", 0.6667, 0.1667, 0.1238], ["N", 0.8333, 0.5, 0.1238], ["N", 0.0, 0.8333, 0.1238], ["N", 1.0, 0.3333, 0.1238], ["Ga", 0.1667, 0.6667, 0.1653], ["Ga", 0.3333, 1.0, 0.1653], ["Ga", 0.1667, 0.1667, 0.1653], ["Ga", 0.3333, 0.5, 0.1653], ["Ga", 0.5, 0.8333, 0.1653], ["Ga", 0.5, 0.3333, 0.1653], ["Ga", 0.6667, 0.6667, 0.1653], ["Ga", 0.8333, 1.0, 0.1653], ["Ga", 0.6667, 0.1667, 0.1653], ["Ga", 0.8333, 0.5, 0.1653], ["Ga", 0.0, 0.8333, 0.1653], ["Ga", 1.0, 0.3333, 0.1653], ["N", 0.0, 0.5, 0.1789], ["N", 0.1667, 0.8333, 0.1789], ["N", 0.0, 0.0, 0.1789], ["N", 0.1667, 0.3333, 0.1789], ["N", 0.3333, 0.6667, 0.1789], ["N", 0.3333, 0.1667, 0.1789], ["N", 0.5, 0.5, 0.1789], ["N", 0.6667, 0.8333, 0.1789], ["N", 0.5, 0.0, 0.1789], ["N", 0.6667, 0.3333, 0.1789], ["N", 0.8333, 0.6667, 0.1789], ["N", 0.8333, 0.1667, 0.1789], ["Ga", 0.0, 0.5, 0.2205], ["Ga", 0.1667, 0.8333, 0.2205], ["Ga", 0.0, 0.0, 0.2205], ["Ga", 0.1667, 0.3333, 0.2205], ["Ga", 0.3333, 0.6667, 0.2205], ["Ga", 0.3333, 0.1667, 0.2205], ["Ga", 0.5, 0.5, 0.2205], ["Ga", 0.6667, 0.8333, 0.2205], ["Ga", 0.5, 0.0, 0.2205], ["Ga", 0.6667, 0.3333, 0.2205], ["Ga", 0.8333, 0.6667, 0.2205], ["Ga", 0.8333, 0.1667, 0.2205], ["N", 0.1667, 0.6667, 0.234], ["N", 0.3333, 1.0, 0.234], ["N", 0.1667, 0.1667, 0.234], ["N", 0.3333, 0.5, 0.234], ["N", 0.5, 0.8333, 0.234], ["N", 0.5, 0.3333, 0.234], ["N", 0.6667, 0.6667, 0.234], ["N", 0.8333, 1.0, 0.234], ["N", 0.6667, 0.1667, 0.234], ["N", 0.8333, 0.5, 0.234], ["N", 0.0, 0.8333, 0.234], ["N", 1.0, 0.3333, 0.234], ["H", 0.3333, 1.0, 0.2557], ["H", 0.1667, 0.1667, 0.2557], ["H", 0.3333, 0.5, 0.2557], ["H", 0.5, 0.8333, 0.2557], ["H", 0.6667, 0.6667, 0.2557], ["H", 0.6667, 0.1667, 0.2557], ["H", 0.8333, 0.5, 0.2557], ["H", 0.0, 0.8333, 0.2557], ["H", 1.0, 0.3333, 0.2557], ["O", 0.4177, 0.9651, 0.9011], ["O", 0.8094, 0.1691, 0.7805], ["O", 0.947, 0.0587, 0.6842], ["Y", 0.4664, 0.1137, 0.8154], ["Si", 0.4236, 0.5523, 0.84], ["Y", 0.4533, 0.3442, 0.8828], ["O", 0.9584, 0.0867, 0.8265], ["N", 0.6541, 0.4324, 0.7664], ["Y", 0.7494, 0.0609, 0.819], ["O", 0.019, 0.47, 0.6352], ["O", 0.6325, 0.3083, 0.8998], ["O", 0.1361, 0.1133, 0.8704], ["Si", 0.8338, 0.9309, 0.7051], ["Si", 0.4918, 0.2863, 0.7649], ["N", 0.3989, 0.3011, 0.7369], ["O", 0.0318, 0.5942, 0.7485], ["O", 0.82, 0.1512, 0.634], ["Y", 0.0465, 0.7526, 0.814], ["Y", 0.826, 0.5016, 0.9247], ["O", 0.3491, 0.1972, 0.9634], ["O", 0.6997, 0.5864, 0.902], ["O", 0.1625, 0.8737, 0.9611], ["O", 0.5694, 0.5835, 0.8567], ["N", 0.8455, 0.7843, 0.6983], ["Y", 0.4606, 0.1554, 0.6654], ["O", 0.0622, 0.5404, 0.8003], ["O", 0.9731, 0.4353, 0.9558], ["Si", 0.9845, 0.2933, 0.9489], ["Si", 0.208, 0.1654, 0.6436], ["Y", 0.9982, 0.2615, 0.6604], ["O", 0.5122, 0.5199, 0.6355], ["O", 0.6657, 0.3312, 0.6383], ["O", 0.1566, 0.3562, 0.698], ["Y", 0.5007, 0.1685, 0.9362], ["O", 0.1365, 0.3302, 0.9631], ["O", 0.8421, 0.1621, 0.9633], ["Y", 0.1366, 0.6195, 0.8809], ["Y", 0.279, 0.7873, 0.6625], ["Y", 0.3362, 0.5009, 0.662], ["N", 0.2326, 0.1192, 0.6765], ["O", 0.35, 0.6628, 0.9609], ["O", 0.0155, 0.0396, 0.9658], ["Y", 0.9647, 0.0005, 0.7816], ["Y", 0.5962, 0.4977, 0.7237], ["Si", 0.7663, 0.3206, 0.7047], ["O", 0.3499, 0.6923, 0.9029], ["O", 0.1637, 0.7861, 0.8533], ["O", 0.3003, 0.6484, 0.6939], ["O", 0.8913, 0.6951, 0.9567], ["Y", 0.1628, 0.1668, 0.7186], ["N", 0.1893, 0.3067, 0.6359], ["O", 0.4795, 0.9911, 0.9614], ["O", 0.7391, 0.0636, 0.8685], ["Y", 0.4766, 0.6304, 0.9289], ["Y", 0.973, 0.7495, 0.7311], ["O", 0.5032, 0.8914, 0.7524], ["O", 0.0585, 0.0292, 0.6312], ["Y", 0.2149, 0.9708, 0.8826], ["O", 0.9111, 0.3739, 0.6864], ["O", 0.2407, 0.7883, 0.7796], ["O", 0.3155, 0.3952, 0.8491], ["O", 0.3407, 0.6657, 0.6355], ["Y", 0.7544, 0.2717, 0.8702], ["Y", 0.472, 0.7767, 0.7944], ["O", 0.1282, 0.9771, 0.8075], ["Y", 0.7153, 0.0744, 0.7411], ["Y", 0.9202, 0.0091, 0.8717], ["Y", 0.3095, 0.8115, 0.9371], ["Y", 0.8676, 0.5087, 0.6546], ["O", 0.5137, 0.5805, 0.6919], ["O", 0.6962, 0.8578, 0.7979], ["O", 0.6496, 0.7937, 0.895], ["O", 0.3383, 0.1575, 0.9088], ["O", 0.6942, 0.2475, 0.825], ["O", 0.1365, 0.2157, 0.7694], ["Y", 0.2028, 0.1803, 0.8277], ["Y", 0.8417, 0.9701, 0.9397], ["O", 0.8996, 0.7757, 0.7729], ["Y", 0.4851, 0.7287, 0.7211], ["O", 0.4744, 0.9928, 0.6375], ["O", 0.6528, 0.1651, 0.6942], ["O", 0.1537, 0.8312, 0.6344], ["O", 0.6721, 0.8487, 0.6344], ["Y", 0.3425, 0.9603, 0.7393], ["O", 0.9274, 0.4466, 0.8881], ["O", 0.3821, 0.958, 0.6944], ["O", 0.4055, 0.2749, 0.7951], ["O", 0.3479, 0.1792, 0.6281], ["O", 0.8082, 0.3118, 0.7368], ["O", 0.7222, 0.4362, 0.6962], ["O", 0.2521, 0.5704, 0.7577], ["O", 0.8345, 0.7911, 0.8591], ["Y", 0.5041, 0.8694, 0.8733], ["O", 0.6591, 0.8003, 0.96], ["O", 0.1436, 0.9572, 0.7333], ["O", 0.3743, 0.4169, 0.9166], ["O", 0.511, 0.9448, 0.8252], ["O", 0.6743, 0.3559, 0.9588], ["Si", 0.7016, 0.6928, 0.8783], ["O", 0.378, 0.1534, 0.8507], ["Y", 0.1924, 0.1926, 0.9334], ["Y", 0.6773, 0.6938, 0.6596], ["Si", 0.15, 0.6208, 0.7727], ["Y", 0.8214, 0.3925, 0.7869], ["O", 0.5375, 0.6183, 0.7528], ["Y", 0.1014, 0.5146, 0.712], ["Y", 0.6546, 0.0029, 0.66], ["O", 0.8868, 0.0078, 0.7369], ["O", 0.8344, 0.5708, 0.8137], ["O", 0.3887, 0.6762, 0.8444], ["O", 0.4952, 0.1374, 0.7655], ["O", 0.4563, 0.5619, 0.8059], ["O", 0.0578, 0.688, 0.6884], ["Si", 0.0317, 0.8143, 0.9365], ["Y", 0.6971, 0.6317, 0.793], ["N", 0.0105, 0.9335, 0.9164], ["Y", 0.0371, 0.8824, 0.6655], ["Y", 0.3251, 0.4135, 0.7697], ["O", 0.8519, 0.689, 0.6369], ["N", 0.6705, 0.9042, 0.7006], ["O", 0.9847, 0.2134, 0.9195], ["N", 0.0863, 0.7245, 0.9151]]}, "structure_after_r2scan": {"lattice_angstrom": [[9.567, 5.524, 0.0], [-9.567, 5.524, 0.0], [0.0, 0.0, 47.122]], "sites_fractional": [["Ga", 0.0076, 0.497, 0.5962], ["Ga", 0.1657, 0.8333, 0.5947], ["Ga", 0.0044, 0.0034, 0.5926], ["Ga", 0.1711, 0.3311, 0.5954], ["Ga", 0.3355, 0.6661, 0.5958], ["Ga", 0.3376, 0.1686, 0.5901], ["Ga", 0.501, 0.5011, 0.597], ["Ga", 0.6675, 0.8366, 0.5956], ["Ga", 0.4966, 0.9991, 0.5973], ["Ga", 0.6626, 0.3293, 0.5986], ["Ga", 0.8357, 0.6711, 0.5961], ["Ga", 0.8309, 0.1662, 0.5941], ["N", 0.1685, 0.6665, 0.582], ["N", 0.334, 0.9976, 0.581], ["N", 0.1696, 0.1679, 0.5792], ["N", 0.3352, 0.5004, 0.5819], ["N", 0.5005, 0.8357, 0.5825], ["N", 0.5061, 0.3391, 0.5815], ["N", 0.6685, 0.6692, 0.5826], ["N", 0.8349, 0.0005, 0.5815], ["N", 0.6621, 0.1654, 0.5824], ["N", 0.8353, 0.4995, 0.5848], ["N", 0.9996, 0.8334, 0.5811], ["N", 0.0025, 0.3304, 0.5816], ["Ga", 0.167, 0.6663, 0.5407], ["Ga", 0.3338, 0.9986, 0.5399], ["Ga", 0.1666, 0.1675, 0.5389], ["Ga", 0.3337, 0.5, 0.5407], ["Ga", 0.4998, 0.8339, 0.5409], ["Ga", 0.5027, 0.336, 0.5403], ["Ga", 0.6668, 0.6669, 0.541], ["Ga", 0.8331, 0.9999, 0.5402], ["Ga", 0.665, 0.1666, 0.5409], ["Ga", 0.8333, 0.4995, 0.5418], ["Ga", 0.9998, 0.8328, 0.54], ["Ga", 0.0008, 0.3331, 0.5404], ["N", 0.0, 0.5, 0.5267], ["N", 0.1667, 0.8333, 0.5267], ["N", 0.0, 0.0, 0.5267], ["N", 0.1667, 0.3333, 0.5267], ["N", 0.3333, 0.6667, 0.5267], ["N", 0.3333, 0.1667, 0.5267], ["N", 0.5, 0.5, 0.5267], ["N", 0.6667, 0.8333, 0.5267], ["N", 0.5, 0.0, 0.5267], ["N", 0.6667, 0.3333, 0.5267], ["N", 0.8333, 0.6667, 0.5267], ["N", 0.8333, 0.1667, 0.5267], ["Ga", 0.0, 0.5, 0.4852], ["Ga", 0.1667, 0.8333, 0.4852], ["Ga", 0.0, 0.0, 0.4852], ["Ga", 0.1667, 0.3333, 0.4852], ["Ga", 0.3333, 0.6667, 0.4852], ["Ga", 0.3333, 0.1667, 0.4852], ["Ga", 0.5, 0.5, 0.4852], ["Ga", 0.6667, 0.8333, 0.4852], ["Ga", 0.5, 0.0, 0.4852], ["Ga", 0.6667, 0.3333, 0.4852], ["Ga", 0.8333, 0.6667, 0.4852], ["Ga", 0.8333, 0.1667, 0.4852], ["N", 0.1667, 0.6667, 0.4716], ["N", 0.3333, 1.0, 0.4716], ["N", 0.1667, 0.1667, 0.4716], ["N", 0.3333, 0.5, 0.4716], ["N", 0.5, 0.8333, 0.4716], ["N", 0.5, 0.3333, 0.4716], ["N", 0.6667, 0.6667, 0.4716], ["N", 0.8333, 1.0, 0.4716], ["N", 0.6667, 0.1667, 0.4716], ["N", 0.8333, 0.5, 0.4716], ["N", 0.0, 0.8333, 0.4716], ["N", 1.0, 0.3333, 0.4716], ["Ga", 0.1667, 0.6667, 0.4301], ["Ga", 0.3333, 1.0, 0.4301], ["Ga", 0.1667, 0.1667, 0.4301], ["Ga", 0.3333, 0.5, 0.4301], ["Ga", 0.5, 0.8333, 0.4301], ["Ga", 0.5, 0.3333, 0.4301], ["Ga", 0.6667, 0.6667, 0.4301], ["Ga", 0.8333, 1.0, 0.4301], ["Ga", 0.6667, 0.1667, 0.4301], ["Ga", 0.8333, 0.5, 0.4301], ["Ga", 0.0, 0.8333, 0.4301], ["Ga", 1.0, 0.3333, 0.4301], ["N", 0.0, 0.5, 0.4165], ["N", 0.1667, 0.8333, 0.4165], ["N", 0.0, 0.0, 0.4165], ["N", 0.1667, 0.3333, 0.4165], ["N", 0.3333, 0.6667, 0.4165], ["N", 0.3333, 0.1667, 0.4165], ["N", 0.5, 0.5, 0.4165], ["N", 0.6667, 0.8333, 0.4165], ["N", 0.5, 0.0, 0.4165], ["N", 0.6667, 0.3333, 0.4165], ["N", 0.8333, 0.6667, 0.4165], ["N", 0.8333, 0.1667, 0.4165], ["Ga", 0.0, 0.5, 0.375], ["Ga", 0.1667, 0.8333, 0.375], ["Ga", 0.0, 0.0, 0.375], ["Ga", 0.1667, 0.3333, 0.375], ["Ga", 0.3333, 0.6667, 0.375], ["Ga", 0.3333, 0.1667, 0.375], ["Ga", 0.5, 0.5, 0.375], ["Ga", 0.6667, 0.8333, 0.375], ["Ga", 0.5, 0.0, 0.375], ["Ga", 0.6667, 0.3333, 0.375], ["Ga", 0.8333, 0.6667, 0.375], ["Ga", 0.8333, 0.1667, 0.375], ["N", 0.1667, 0.6667, 0.3614], ["N", 0.3333, 1.0, 0.3614], ["N", 0.1667, 0.1667, 0.3614], ["N", 0.3333, 0.5, 0.3614], ["N", 0.5, 0.8333, 0.3614], ["N", 0.5, 0.3333, 0.3614], ["N", 0.6667, 0.6667, 0.3614], ["N", 0.8333, 1.0, 0.3614], ["N", 0.6667, 0.1667, 0.3614], ["N", 0.8333, 0.5, 0.3614], ["N", 0.0, 0.8333, 0.3614], ["N", 1.0, 0.3333, 0.3614], ["H", 0.3333, 1.0, 0.3397], ["H", 0.1667, 0.1667, 0.3397], ["H", 0.3333, 0.5, 0.3397], ["H", 0.5, 0.8333, 0.3397], ["H", 0.6667, 0.6667, 0.3397], ["H", 0.6667, 0.1667, 0.3397], ["H", 0.8333, 0.5, 0.3397], ["H", 0.0, 0.8333, 0.3397], ["H", 1.0, 0.3333, 0.3397], ["Ga", 0.9944, 0.4891, 0.9963], ["Ga", 0.1621, 0.8387, 0.9998], ["Ga", 0.9984, 0.003, 0.0029], ["Ga", 0.1602, 0.3279, 0.0014], ["Ga", 0.3328, 0.6646, 0.9989], ["Ga", 0.3299, 0.1656, 0.0008], ["Ga", 0.499, 0.495, 0.0072], ["Ga", 0.6582, 0.8245, 0.999], ["Ga", 0.4948, 0.9969, 0.9995], ["Ga", 0.6672, 0.3349, 0.9972], ["Ga", 0.8406, 0.6699, 0.997], ["Ga", 0.8252, 0.1591, 0.0025], ["N", 0.1608, 0.6632, 0.0105], ["N", 0.3298, 0.9986, 0.0142], ["N", 0.167, 0.1685, 0.0156], ["N", 0.3308, 0.4967, 0.0135], ["N", 0.4967, 0.8305, 0.0136], ["N", 0.502, 0.3307, 0.0144], ["N", 0.6695, 0.6624, 0.0128], ["N", 0.8232, 0.9915, 0.0147], ["N", 0.6611, 0.1665, 0.0131], ["N", 0.8355, 0.5008, 0.0113], ["N", 0.996, 0.8329, 0.0143], ["N", 0.9946, 0.3302, 0.0144], ["Ga", 0.1649, 0.6658, 0.0535], ["Ga", 0.3329, 0.9995, 0.055], ["Ga", 0.1672, 0.1671, 0.0559], ["Ga", 0.3315, 0.4998, 0.0557], ["Ga", 0.5001, 0.8337, 0.0547], ["Ga", 0.5008, 0.3311, 0.0558], ["Ga", 0.6699, 0.6685, 0.0552], ["Ga", 0.8317, 0.9988, 0.0555], ["Ga", 0.6651, 0.1667, 0.0546], ["Ga", 0.834, 0.5002, 0.0535], ["Ga", 0.9995, 0.8328, 0.0552], ["Ga", 0.999, 0.3337, 0.0553], ["N", 0.0, 0.5, 0.0687], ["N", 0.1667, 0.8333, 0.0687], ["N", 0.0, 0.0, 0.0687], ["N", 0.1667, 0.3333, 0.0687], ["N", 0.3333, 0.6667, 0.0687], ["N", 0.3333, 0.1667, 0.0687], ["N", 0.5, 0.5, 0.0687], ["N", 0.6667, 0.8333, 0.0687], ["N", 0.5, 0.0, 0.0687], ["N", 0.6667, 0.3333, 0.0687], ["N", 0.8333, 0.6667, 0.0687], ["N", 0.8333, 0.1667, 0.0687], ["Ga", 0.0, 0.5, 0.1102], ["Ga", 0.1667, 0.8333, 0.1102], ["Ga", 0.0, 0.0, 0.1102], ["Ga", 0.1667, 0.3333, 0.1102], ["Ga", 0.3333, 0.6667, 0.1102], ["Ga", 0.3333, 0.1667, 0.1102], ["Ga", 0.5, 0.5, 0.1102], ["Ga", 0.6667, 0.8333, 0.1102], ["Ga", 0.5, 0.0, 0.1102], ["Ga", 0.6667, 0.3333, 0.1102], ["Ga", 0.8333, 0.6667, 0.1102], ["Ga", 0.8333, 0.1667, 0.1102], ["N", 0.1667, 0.6667, 0.1238], ["N", 0.3333, 1.0, 0.1238], ["N", 0.1667, 0.1667, 0.1238], ["N", 0.3333, 0.5, 0.1238], ["N", 0.5, 0.8333, 0.1238], ["N", 0.5, 0.3333, 0.1238], ["N", 0.6667, 0.6667, 0.1238], ["N", 0.8333, 1.0, 0.1238], ["N", 0.6667, 0.1667, 0.1238], ["N", 0.8333, 0.5, 0.1238], ["N", 0.0, 0.8333, 0.1238], ["N", 1.0, 0.3333, 0.1238], ["Ga", 0.1667, 0.6667, 0.1653], ["Ga", 0.3333, 1.0, 0.1653], ["Ga", 0.1667, 0.1667, 0.1653], ["Ga", 0.3333, 0.5, 0.1653], ["Ga", 0.5, 0.8333, 0.1653], ["Ga", 0.5, 0.3333, 0.1653], ["Ga", 0.6667, 0.6667, 0.1653], ["Ga", 0.8333, 1.0, 0.1653], ["Ga", 0.6667, 0.1667, 0.1653], ["Ga", 0.8333, 0.5, 0.1653], ["Ga", 0.0, 0.8333, 0.1653], ["Ga", 1.0, 0.3333, 0.1653], ["N", 0.0, 0.5, 0.1789], ["N", 0.1667, 0.8333, 0.1789], ["N", 0.0, 0.0, 0.1789], ["N", 0.1667, 0.3333, 0.1789], ["N", 0.3333, 0.6667, 0.1789], ["N", 0.3333, 0.1667, 0.1789], ["N", 0.5, 0.5, 0.1789], ["N", 0.6667, 0.8333, 0.1789], ["N", 0.5, 0.0, 0.1789], ["N", 0.6667, 0.3333, 0.1789], ["N", 0.8333, 0.6667, 0.1789], ["N", 0.8333, 0.1667, 0.1789], ["Ga", 0.0, 0.5, 0.2205], ["Ga", 0.1667, 0.8333, 0.2205], ["Ga", 0.0, 0.0, 0.2205], ["Ga", 0.1667, 0.3333, 0.2205], ["Ga", 0.3333, 0.6667, 0.2205], ["Ga", 0.3333, 0.1667, 0.2205], ["Ga", 0.5, 0.5, 0.2205], ["Ga", 0.6667, 0.8333, 0.2205], ["Ga", 0.5, 0.0, 0.2205], ["Ga", 0.6667, 0.3333, 0.2205], ["Ga", 0.8333, 0.6667, 0.2205], ["Ga", 0.8333, 0.1667, 0.2205], ["N", 0.1667, 0.6667, 0.234], ["N", 0.3333, 1.0, 0.234], ["N", 0.1667, 0.1667, 0.234], ["N", 0.3333, 0.5, 0.234], ["N", 0.5, 0.8333, 0.234], ["N", 0.5, 0.3333, 0.234], ["N", 0.6667, 0.6667, 0.234], ["N", 0.8333, 1.0, 0.234], ["N", 0.6667, 0.1667, 0.234], ["N", 0.8333, 0.5, 0.234], ["N", 0.0, 0.8333, 0.234], ["N", 1.0, 0.3333, 0.234], ["H", 0.3333, 1.0, 0.2557], ["H", 0.1667, 0.1667, 0.2557], ["H", 0.3333, 0.5, 0.2557], ["H", 0.5, 0.8333, 0.2557], ["H", 0.6667, 0.6667, 0.2557], ["H", 0.6667, 0.1667, 0.2557], ["H", 0.8333, 0.5, 0.2557], ["H", 0.0, 0.8333, 0.2557], ["H", 1.0, 0.3333, 0.2557], ["O", 0.4062, 0.9587, 0.9008], ["O", 0.7821, 0.1734, 0.7785], ["O", 0.8963, 0.0699, 0.6817], ["Y", 0.4313, 0.079, 0.8147], ["Si", 0.4129, 0.548, 0.8416], ["Y", 0.419, 0.3203, 0.8811], ["O", 0.9403, 0.081, 0.8264], ["N", 0.6288, 0.4127, 0.7661], ["Y", 0.7371, 0.0641, 0.8179], ["O", 0.0117, 0.4733, 0.6351], ["O", 0.6116, 0.3083, 0.899], ["O", 0.1234, 0.1137, 0.8708], ["Si", 0.8211, 0.9369, 0.7043], ["Si", 0.4659, 0.2678, 0.766], ["N", 0.3718, 0.2888, 0.7388], ["O", 0.1339, 0.6994, 0.7422], ["O", 0.814, 0.1588, 0.6327], ["Y", 0.0186, 0.7392, 0.8156], ["Y", 0.8134, 0.4977, 0.9244], ["O", 0.3405, 0.1963, 0.9633], ["O", 0.704, 0.5999, 0.9046], ["O", 0.1563, 0.8703, 0.961], ["O", 0.5463, 0.5767, 0.8624], ["N", 0.8518, 0.8047, 0.6959], ["Y", 0.4497, 0.1523, 0.6652], ["O", 0.0268, 0.5586, 0.7907], ["O", 0.9632, 0.4264, 0.9559], ["Si", 0.9733, 0.2838, 0.9489], ["Si", 0.1947, 0.1635, 0.644], ["Y", 0.991, 0.2718, 0.6593], ["O", 0.5073, 0.5204, 0.6357], ["O", 0.6529, 0.324, 0.6382], ["O", 0.1446, 0.3589, 0.6984], ["Y", 0.4879, 0.165, 0.9358], ["O", 0.1255, 0.3206, 0.9629], ["O", 0.832, 0.1525, 0.9634], ["Y", 0.1231, 0.6096, 0.882], ["Y", 0.2783, 0.7862, 0.6617], ["Y", 0.3284, 0.4989, 0.6622], ["N", 0.2141, 0.1185, 0.6772], ["O", 0.3424, 0.6569, 0.9607], ["O", 0.0034, 0.0297, 0.9657], ["Y", 0.9447, 0.9865, 0.7811], ["Y", 0.567, 0.4751, 0.7243], ["Si", 0.7718, 0.34, 0.709], ["O", 0.341, 0.6858, 0.903], ["O", 0.1388, 0.7694, 0.854], ["O", 0.2896, 0.6448, 0.6933], ["O", 0.8845, 0.6896, 0.9574], ["Y", 0.149, 0.1659, 0.7196], ["N", 0.1829, 0.3069, 0.6354], ["O", 0.4719, 0.9892, 0.9612], ["O", 0.7267, 0.0652, 0.868], ["Y", 0.4636, 0.6186, 0.9284], ["Y", 0.9603, 0.7489, 0.7297], ["O", 0.4809, 0.8772, 0.7519], ["O", 0.0472, 0.0261, 0.6313], ["Y", 0.1917, 0.957, 0.8828], ["O", 0.8959, 0.3711, 0.6857], ["O", 0.2593, 0.8013, 0.7902], ["O", 0.3012, 0.3866, 0.8468], ["O", 0.3355, 0.6624, 0.6348], ["Y", 0.7302, 0.2675, 0.8693], ["Y", 0.4606, 0.7697, 0.7954], ["O", 0.1013, 0.9606, 0.8075], ["Y", 0.6872, 0.0529, 0.7417], ["Y", 0.906, 0.0123, 0.8717], ["Y", 0.3024, 0.8068, 0.9369], ["Y", 0.8539, 0.5037, 0.6546], ["O", 0.5042, 0.574, 0.6922], ["O", 0.6934, 0.8697, 0.7931], ["O", 0.6454, 0.8, 0.8969], ["O", 0.3195, 0.1423, 0.9089], ["O", 0.6651, 0.2323, 0.8245], ["O", 0.1202, 0.2118, 0.7753], ["Y", 0.1801, 0.1667, 0.8264], ["Y", 0.8287, 0.9559, 0.9392], ["O", 0.8825, 0.7604, 0.7713], ["Y", 0.4664, 0.7128, 0.7223], ["O", 0.4783, 0.9949, 0.638], ["O", 0.6547, 0.1761, 0.706], ["O", 0.1556, 0.8308, 0.6333], ["O", 0.668, 0.8504, 0.6349], ["Y", 0.3163, 0.9426, 0.7378], ["O", 0.9096, 0.4392, 0.8873], ["O", 0.3692, 0.9626, 0.6929], ["O", 0.3854, 0.2596, 0.7964], ["O", 0.3336, 0.1707, 0.6289], ["O", 0.8629, 0.3942, 0.7378], ["O", 0.7138, 0.4412, 0.697], ["O", 0.2591, 0.5798, 0.7657], ["O", 0.8138, 0.7905, 0.8585], ["Y", 0.4952, 0.866, 0.8736], ["O", 0.6502, 0.7917, 0.9606], ["O", 0.1267, 0.9584, 0.7341], ["O", 0.3573, 0.405, 0.9162], ["O", 0.5064, 0.9352, 0.8267], ["O", 0.6648, 0.3507, 0.9585], ["Si", 0.6915, 0.6942, 0.8803], ["O", 0.3517, 0.13, 0.85], ["Y", 0.1766, 0.1805, 0.9333], ["Y", 0.671, 0.6942, 0.6607], ["Si", 0.1674, 0.655, 0.7733], ["Y", 0.7964, 0.385, 0.7873], ["O", 0.5224, 0.6029, 0.7535], ["Y", 0.0851, 0.5158, 0.712], ["Y", 0.6648, 0.0081, 0.6613], ["O", 0.8834, 0.0161, 0.7354], ["O", 0.8042, 0.5589, 0.8155], ["O", 0.3701, 0.6665, 0.8449], ["O", 0.4644, 0.1174, 0.7657], ["O", 0.4623, 0.5655, 0.8083], ["O", 0.0389, 0.6805, 0.6864], ["Si", 0.0231, 0.8077, 0.9369], ["Y", 0.6797, 0.6201, 0.7909], ["N", 0.0004, 0.924, 0.9162], ["Y", 0.0333, 0.8739, 0.6641], ["Y", 0.3112, 0.406, 0.7737], ["O", 0.8441, 0.687, 0.6366], ["N", 0.6492, 0.8891, 0.7019], ["O", 0.9724, 0.2041, 0.9193], ["N", 0.0764, 0.7158, 0.9158]]}, "definitions": "The barrier for holes is the channel's valence edge less the insulator's, and that for electrons is the insulator's conduction edge less the channel's. By our own rule, the glass's valence edge passes over one filled level for every 20 anions, which in oxides usually puts it 0.2 to 0.7 eV under the highest, and with nitrogen can put it further. Its conduction edge passes over up to as many empty levels that are spread over fewer than ten atoms.", "run_times": ["r²SCAN and HSE06 on the channel's crystal (4 atoms): 11 s on 16 vCPUs (Intel Xeon).", "melt, quench and vibrations of the glass with PET-MAD, 6 runs (101 atoms): 1,606 to 2,241 s each on 4 vCPUs (AMD EPYC).", "r²SCAN relaxation of the glass in the DFT code, 6 runs (101 atoms): 169 to 1,424 s each on 16 vCPUs (Intel Xeon).", "levels of the glass in the DFT code, once with HSE06 and twice with dielectric-dependent PBE0, 6 runs (101 atoms): 273 to 439 s each on 16 vCPUs (Intel Xeon).", "melt and quench of the insulator on the channel with PET-MAD, 10 runs (290 atoms): 866 to 1,976 s each on 16 vCPUs (AMD EPYC, Intel Xeon).", "r²SCAN relaxation of the stack in the DFT code, 10 runs (380 atoms): 335 to 1,634 s each on 16 vCPUs (Intel Xeon)."]}